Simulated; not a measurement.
{"formula": "SrLaIn6", "space_group": "P4/mmm", "property": "plasma frequency and Fermi velocity", "method": {"name": "r²SCAN", "program": "The DFT code and BoltzTraP2 26.3.1", "known_error": "In our tests on 28 metals, its plasma frequencies missed the measured ones by 13% in the median and were mostly too high, most of all in the magnets Fe and FeSn, at 1.7 and 2.6 times the measured."}, "notes": ["BoltzTraP2 interpolated the bands from 600 irreducible k-points. The sums over the Fermi surface are at 300 K, without spin–orbit coupling. The plasma frequency is Drude's, unscreened. All electrons are taken to have one mean free path λ, which isn't calculated. Correlations that make electrons heavier are left out."], "values": {"plasma_frequency_eV": 5.66, "rms_fermi_velocity_1e5_m_per_s": 8.13, "resistivity_times_mean_free_path_1e-16_ohm_m2": 13.1, "lowest_plasma_frequency_eV": 5.56, "highest_plasma_frequency_eV": 5.86, "resistivity_times_mean_free_path_along_best_axis_1e-16_ohm_m2": 12.3, "resistivity_times_mean_free_path_along_worst_axis_1e-16_ohm_m2": 13.6}, "structure": {"cell": {"a": 4.796, "c": 9.569}, "sites": [["Sr", "1a", 0, 0, 0], ["La", "1b", 0, 0, 0.5], ["In", "1c", 0.5, 0.5, 0], ["In", "1d", 0.5, 0.5, 0.5], ["In", "4i", 0, 0.5, 0.2509]], "relaxed_in": "r²SCAN", "starting_structure": "a calculated one, made by putting other elements into a structure from the Materials Project or the Crystallography Open Database and relaxing it with the learned potential PET-OMat"}, "ground_state": {"method": "r²SCAN", "program": "dft", "energy_above_hull_meV_per_atom": 62, "magnetic_order": "none"}, "notes_on_the_results": {"notes": ["The plasma frequency is 5.56 eV in the ab plane and 5.86 along c, with a root mean square of 5.66. On their own k-mesh, these sums have 0.51 states per eV and atom at the Fermi level.", "The resistivity times λ is 13.6 × 10⁻¹⁶ Ω m² in the ab plane and 12.3 along c, with a harmonic mean of 13.1."]}, "run_times": {"this_property": ["r²SCAN single point with band energies, 2 runs (8 atoms, 192 k-points): 15 s (bands at 105 k-points) and 19 s (bands at 50 k-points) on 4 vCPUs (AMD EPYC).", "r²SCAN single point with band energies, 5 runs (8 atoms, 192 k-points): from 9 s (bands at 243 k-points) to 16 s (bands at 600 k-points) on 16 vCPUs (AMD EPYC), summing to 66 s.", "BoltzTraP2, band interpolation and Boltzmann transport, 4 runs (8 atoms, 6 bands): from 8 s (50 irreducible k-points) to 10 s (600 irreducible k-points) on 4 vCPUs (AMD EPYC), summing to 35 s.", "Together these used 22 vCPU-minutes."]}}